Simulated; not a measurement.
{"formula": "C12H10Cl2N2O6", "space_group": "P-1", "property": "band gap", "method": {"name": "HSE06, without phonons or spin–orbit coupling, but for the values that name the coupling", "program": "dft", "known_error": ""}, "notes": ["Coordinates of k are in the reciprocal axes of the conventional cell."], "values": {"band_gap_eV": 3.9, "gap_type": "direct", "valence_top_at": "zone-boundary point k = (0, 0.5, −0.5)", "conduction_bottom_at": "zone-boundary point k = (0, 0.5, −0.5)", "least_direct_gap_eV": 3.9, "band_gap_with_spin_orbit_eV": 3.9}, "structure": {"cell": {"a": 6.545, "b": 6.97, "c": 6.902, "alpha": 101.74, "beta": 96.18, "gamma": 92.39}, "sites": [["C", "2i", 0.054, 0.3336, 0.0654], ["C", "2i", 0.1088, 0.8314, 0.5312], ["C", "2i", 0.137, 0.6633, 0.0414], ["C", "2i", 0.1959, 0.4954, 0.1089], ["C", "2i", 0.2097, 0.0355, 0.5974], ["C", "2i", 0.4026, 0.4786, 0.2162], ["H", "2i", 0.0958, 0.2016, 0.1148], ["H", "2i", 0.1541, 0.3294, 0.592], ["H", "2i", 0.2565, 0.06, 0.758], ["H", "2i", 0.3514, 0.0398, 0.5276], ["H", "2i", 0.4372, 0.6896, 0.6523], ["O", "2i", 0.2079, 0.6886, 0.5586], ["O", "2i", 0.4155, 0.3161, 0.287], ["O", "2i", 0.4534, 0.4004, 0.7662], ["N", "2i", 0.0848, 0.1911, 0.553], ["Cl", "2i", 0.2907, 0.8801, 0.0924]], "relaxed_in": "r²SCAN+rVV10", "starting_structure": "a measured one from the Crystallography Open Database"}, "ground_state": {"method": "r²SCAN+rVV10", "program": "dft", "energy_above_hull_meV_per_atom": 216, "band_gap_eV": 3.09, "magnetic_order": "none"}, "notes_on_the_results": {"notes": ["The conduction bands are as low at the zone-boundary point k = (0, 0, 0.5), to within 0.01 eV.", "Spin–orbit coupling doesn't change the gap in r²SCAN on this structure, and so is taken not to change HSE06's."]}, "run_times": {"this_property": ["HSE06 single point with band energies (32 atoms, 3×3×3 k-mesh, bands at 8 k-points): 24 s on 16 vCPUs (AMD EPYC).", "r²SCAN single point, 2 runs (32 atoms): 6 s (36 k-points) and 10 s (144 k-points) on 16 vCPUs (AMD EPYC).", "r²SCAN single point with band energies, 3 runs (32 atoms, 36 k-points): from 6 s (bands at 15 k-points) to 15 s (bands at 139 k-points) on 16 vCPUs (AMD EPYC), summing to 28 s.", "r²SCAN+SOC single point with band energies (32 atoms, 36 k-points, with a search for the band edges over many further k-points): 18 s on 16 vCPUs (AMD EPYC).", "Together these used 23 vCPU-minutes.", "Of these, the runs added for a study of the band edges with spin–orbit coupling (methods run: r²SCAN, r²SCAN+SOC) used 17 vCPU-minutes.", "A calculation may also rest on runs that weren't added for it."]}}